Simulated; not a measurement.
{"formula": "Ag3Bi3TiS8", "space_group": "R-3m", "property": "refractive index and optical absorption", "method": {"name": "r²SCAN with spin–orbit coupling, by independent particles, with the shift that would give HSE06's gap without the coupling, and without excitons, local fields or phonons", "program": "dft", "known_error": "In our tests it missed 15 measured gaps of compounds of Tl, Pb or Bi by 0.4 eV on average, mostly too low, and eight refractive indices were 4% too high."}, "notes": ["Each transition is smeared by 0.1 eV, which limits how well an onset is placed.", "The remaining notes are on the crystal's structure and ground state.", "r²SCAN puts Cu's and Ag's filled d levels too high, so such a compound's gap is typically 0.6 to 1.1 eV too narrow, and can close."], "caution": "Some of these results are doubtful; see the notes after them.", "structure": {"cell": {"a": 7.88, "c": 19.103}, "sites": [["Ag", "9d", 0.5, 0, 0.5], ["Bi", "9e", 0.5, 0, 0], ["Ti", "3a", 0, 0, 0], ["S", "6c", 0, 0, 0.2455], ["S", "18h", 0.1483, 0.8517, 0.0756]], "relaxed_in": "r²SCAN", "starting_structure": "a calculated one from the Alexandria database"}, "values": {"refractive_index_at_long_wavelengths": 3.94, "electronic_permittivity": 15.5, "refractive_index_at_589_nm": 4.04, "refractive_index_at_589_nm_by_polarisation": {"across c": 3.98, "along c": 4.28}, "birefringence_at_long_wavelengths": 0.76, "birefringence_at_589_nm": 0.301, "abbe_number": null, "onset_of_direct_absorption_at_1_per_μm_eV": 1.16, "onset_above_band_gap_eV": 0.0, "onset_of_direct_absorption_at_10_per_μm_eV": 1.35, "direct_absorption_at_589_nm_per_μm": 29, "efficiency_of_an_ideal_solar_cell_0.5_μm_thick_by_direct_absorption_percent": 32.8}, "ground_state": {"method": "r²SCAN", "program": "dft", "energy_above_hull_meV_per_atom": 30, "magnetic_order": "none"}, "notes_on_the_results": {"notes": ["Every transition is moved up by 0.59 eV, which without the coupling would make the least direct gap 1.28 eV, as in HSE06. The coupling narrows r²SCAN's least direct gap by 0.11 eV, to 0.57 eV, which the shift makes 1.16 eV. It narrows r²SCAN's band gap by 0.08 eV, and the same change turns the 1.24 eV in HSE06 into 1.16 eV.", "Some polarisation reaches 1 per μm at 1.16 eV, and at 1.40 eV all of them do, a spread of 0.24 eV. By axis, it is first reached at 1.16 eV across c and 1.40 eV along c.", "Up to 8 eV, the mean ε₂, smoothed, has peaks of 19 at 2.9 eV and 13 at 4.6 eV.", "Light of 589 nm lies above the direct gap, so the index there is the real part of a complex one, which we haven't tested and which can change fast with the wavelength. The mean index doesn't rise from 656 nm to 486, where it is 4.20 and 4.13, so it has no Abbe number.", "Sunlight (AM1.5G) offers 41.9 mA/cm² above the band gap of 1.16 eV, of which a film 500 nm thick on a mirror, with no reflection at its front, absorbs 41.1. With only the radiative loss of a perfect absorber with that gap, a film's efficiency would be 32.8%. That is as uncertain as the absorption near the edge.", "Without the coupling, by the same functional and shift, absorption would reach 1 per μm at 1.28 eV, which is 0.04 eV above its band gap of 1.24 eV; the spread between polarisations would be 0.42 eV; at 589 nm the absorption would be 22 per μm and the index 3.63; a film's efficiency would be 31.4%.", "The shift exceeds the unshifted direct gap with the coupling, so the strength of the absorption near the edge is uncertain.", "HSE06's own gap with the coupling is 0.87 eV, where this spectrum takes 1.16."]}, "run_times": {"this_property": ["r²SCAN single point (15 atoms, 3×3×3 k-mesh): 8 s on 4 vCPUs (AMD EPYC).", "HSE06 single point with band energies (15 atoms, 50 k-points, bands at 2 k-points): 33 s on 16 vCPUs (AMD EPYC).", "r²SCAN+SOC single point with band energies (15 atoms, 50 k-points, with a search for the band edges over many further k-points): 16 s on 16 vCPUs (AMD EPYC).", "r²SCAN+SOC ground state and band symmetries (15 atoms, 4×4×4 k-mesh): 58 s on 16 vCPUs (AMD EPYC).", "r²SCAN+SOC single point with independent-particle optics (15 atoms, 108 k-points, 2,916-point k-mesh for the optics, 138 empty bands): 31 min on 32 vCPUs (AMD EPYC).", "r²SCAN single point with independent-particle optics (15 atoms, 108 k-points, 2,916-point k-mesh for the optics, 69 empty bands): 2.5 min on 16 vCPUs (AMD EPYC).", "r²SCAN single point with independent-particle optics (15 atoms, 98 k-points, 69 empty bands): 8.2 min on 4 vCPUs (AMD EPYC).", "Together these used 18 vCPU-hours."]}}